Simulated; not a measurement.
{"formula": "RbZn4P3", "space_group": "P4/mmm", "property": "spin–orbit splittings at the band edges", "method": {"name": "r²SCAN with spin–orbit coupling", "program": "dft", "known_error": "In our tests on 11 semiconductors with no atom heavier than tellurium, r²SCAN's split-off energies were typically 5% under the measured ones (in Carrier and Wei, arXiv:cond-mat/0403409), while its gaps are usually too narrow, and its spin splittings have had only one test against measurement (Sakano et al., arXiv:1205.3005)."}, "notes": ["The bands, and so the gap, were made self-consistent with spin–orbit coupling, with no atom moved.", "The crystal has an inversion, which with time reversal keeps every level twofold, so no band's spins are split."], "caution": "The crystal's structure or ground state is in some doubt; see the notes after the results.", "structure": {"cell": {"a": 4.033, "c": 10.14}, "sites": [["Rb", "1a", 0, 0, 0], ["Zn", "4i", 0, 0.5, 0.3444], ["P", "1b", 0, 0, 0.5], ["P", "2h", 0.5, 0.5, 0.2175]], "relaxed_in": "r²SCAN", "starting_structure": "a measured one from the Crystallography Open Database"}, "values": {"r²SCAN_gap_without_the_coupling_eV": 0.48, "r²SCAN_gap_with_the_coupling_eV": 0.46, "valence_top_at": "Γ", "conduction_bottom_at": "Γ", "valence_spin_splitting_meV": 0, "valence_spin_splitting_coefficient_α_eV_Å": 0, "conduction_spin_splitting_meV": 0, "conduction_spin_splitting_coefficient_α_eV_Å": 0}, "ground_state": {"method": "r²SCAN", "program": "dft", "energy_above_hull_meV_per_atom": 0, "magnetic_order": "none"}, "notes_on_the_results": {"notes": ["Without the coupling, the valence edge at Γ has three levels within 82 meV. With it, the second pair of levels there lies 20 meV lower than the first, and the third 99 meV lower. The closest fit to one threefold level has a split-off energy of 39 meV. That doesn't count as a value, since unrelated levels can fit so small an energy by chance.", "Without the coupling, the conduction edge isn't a threefold level that lies clear of the other bands, so it gets no split-off energy.", "The remaining notes are on the crystal's structure and ground state.", "Learned potentials relaxed some other structures of this formula and put them higher, and DFT didn't calculate them, so one may still be lower.", "In r²SCAN, a gap as narrow as this crystal's is often half the real one, or less."]}, "run_times": {"this_property": ["r²SCAN+SOC single point with band energies (8 atoms, 100 k-points, with a search for the band edges over many further k-points): 7 s on 16 vCPUs (AMD EPYC)."]}}